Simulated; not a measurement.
{"formula": "Sr2Mg5Ga3", "space_group": "P-4m2", "property": "plasma frequency and Fermi velocity", "method": {"name": "r²SCAN", "program": "The DFT code and BoltzTraP2 26.3.1", "known_error": "In our tests on 28 metals, its plasma frequencies missed the measured ones by 13% in the median and were mostly too high, most of all in the magnets Fe and FeSn, at 1.7 and 2.6 times the measured."}, "notes": ["BoltzTraP2 interpolated the bands from 528 irreducible k-points. The sums over the Fermi surface are at 300 K, without spin–orbit coupling. The plasma frequency is Drude's, unscreened. All electrons are taken to have one mean free path λ, which isn't calculated. Correlations that make electrons heavier are left out."], "caution": "The crystal's structure or ground state is in some doubt; see the notes after the results.", "values": {"plasma_frequency_eV": 4.65, "rms_fermi_velocity_1e5_m_per_s": 7.21, "resistivity_times_mean_free_path_1e-16_ohm_m2": 17.5, "lowest_plasma_frequency_eV": 2.51, "highest_plasma_frequency_eV": 5.41, "resistivity_times_mean_free_path_along_best_axis_1e-16_ohm_m2": 13.0, "resistivity_times_mean_free_path_along_worst_axis_1e-16_ohm_m2": 54.3}, "structure": {"cell": {"a": 4.459, "c": 12.781}, "sites": [["Sr", "2g", 0, 0.5, 0.2837], ["Mg", "1a", 0, 0, 0], ["Mg", "1b", 0.5, 0.5, 0], ["Mg", "1c", 0.5, 0.5, 0.5], ["Mg", "2g", 0, 0.5, 0.8385], ["Ga", "1d", 0, 0, 0.5], ["Ga", "2g", 0, 0.5, 0.6248]], "relaxed_in": "r²SCAN", "starting_structure": "a calculated one from the Alexandria database"}, "ground_state": {"method": "r²SCAN", "program": "dft", "energy_above_hull_meV_per_atom": 89, "magnetic_order": "none"}, "notes_on_the_results": {"notes": ["The plasma frequency is 5.41 eV in the ab plane and 2.51 along c, with a root mean square of 4.65. On their own k-mesh, these sums have 0.40 states per eV and atom at the Fermi level.", "The resistivity times λ is 13.0 × 10⁻¹⁶ Ω m² in the ab plane and 54.3 along c, with a harmonic mean of 17.5.", "The remaining notes are on the crystal's structure and ground state.", "Another structure of this formula, one from Alexandria in space group Cmc2_1, lies 47 meV per atom below the crystal."]}, "run_times": {"this_property": ["r²SCAN single point with band energies (10 atoms, 243 k-points, bands at 44 k-points): 38 s on 4 vCPUs (Intel Xeon).", "r²SCAN single point with band energies, 6 runs (10 atoms, 243 k-points): from 9 s (bands at 98 k-points) to 41 s (bands at 320 k-points) on 16 vCPUs, summing to 2.7 min.", "BoltzTraP2, band interpolation and Boltzmann transport, 4 runs (10 atoms, 7 bands): from 5 s (44 irreducible k-points) to 9 s (216 irreducible k-points) on 4 vCPUs (AMD EPYC), summing to 27 s.", "Together these used 48 vCPU-minutes."]}}